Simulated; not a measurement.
{"material": "amorphous SiO₂/largely crystalline HfO₂ with an oxide layer of Tm, at 10.9×10¹⁴ cations/cm²", "family": "thinner and thicker dipole layers between amorphous silica and largely crystalline hafnia", "design": {"dopant": "Tm", "codopant": null, "share": 50, "cations": 12}, "added_cations_1e14_per_cm2": {"Tm": 10.88}, "method": "Learned potentials made this structure. NEP89 quenched the two films, and PET-MAD relaxed them, and then, with every mass set to 25 u, melted the middle of the stack at 5000 K, held it at 3200 K for 4.5 ps, cooled it to 1400 K in 9 ps and then to 100 K, and relaxed it. r²SCAN in our DFT code at 500 eV (PAW, Γ point, dipole correction) then relaxed it for up to 12 steps, towards 0.12 eV/Å. Atoms tagged 0 stayed where the potentials put them, and those tagged 2 moved as one body. The undoped stacks' and crystalline oxides' values were calculated beforehand in our DFT code, with the same PAW files. A threshold shift is the vacuum step of a blank, which is the same stack with a layer of HfO₂, less this stack's. The learned potential is poor for open 4f shells, so it melted Lu in place of Tm, and only the DFT relaxation tells the two apart. There Tm is trivalent, with its 4f electrons held in the core, so their levels are left out of the gap. The blank's layer has as many cations as this one. What HSE06 adds to the blank is taken from a blank with eight. No cell was tested for whether bonds still join the silica to the hafnia.", "check_against_measurements": "At this dose the method failed its check. With La, Al and Y, mean shifts from the blank were 0.37 V off, where predicting no shift gives 0.29, though the three came out in the measured order. From the stack with no layer, which wasn't the check's zero, they were 0.20 V off. The measured values were interpolated or scaled from other doses, and the other elements and quantities are unchecked at this one. No measured shift was compared for Tm.", "limits": "There is no silicon channel, gate metal or fixed charge, and the layer was put at the interface by hand. The potentials have no explicit long-range electrostatics. PET-MAD's energies favour large dipoles more than r²SCAN's do, so it probably exaggerates differences between layers. The slab's free faces can set its gap. The melt's height is fixed by an assumed volume for each oxide, which the added thickness mostly repeats.", "note": "This is one small glass. Its step scatters from glass to glass by 0.6 to 1.2 V, depending on the layer, so only the mean of many is a prediction. A state's shares are as our DFT code divides it among the atoms, and another division would give other shares.", "caution": "Some of these results are doubtful; see the notes after them.", "zero_of_the_shifts": "The blank only adds HfO₂ to HfO₂, which should shift nothing, yet its vacuum step lies 0.41 ± 0.05 V from that of the stack with no layer, for an unknown cause. So the zero of these shifts is unsure by about that much, and those from the blank were mostly more negative than the measured ones. This layer's mean shift is negative from the blank and positive from the stack with no layer, so the calculation doesn't show which way it moves a threshold.", "threshold_shift_of_all_cells_V": {"mean": -0.392, "standard_error": 0.08, "cells": 128, "mean_from_the_stack_with_no_layer": 0.018}, "r2SCAN": {"vacuum_step_hafnia_less_silica_eV": -0.51, "slab_gap_eV": 4.381, "highest_filled_state_shares": {"O": 0.95, "Si": 0.0, "Hf": 0.04, "Tm": 0.0}, "lowest_empty_state_shares": {"O": 0.65, "Si": 0.24, "Hf": 0.01, "Tm": 0.1}, "threshold_shift_V": -0.502, "largest_force_left_eV_per_angstrom": 0.069, "dopants": {"Tm": {"effective_coordination_number": 5.15, "oxygen_bond_angstrom": 2.2, "share_of_its_oxygens_on_Si": 0.63, "share_of_its_oxygens_on_Hf": 0.41}}, "Si_O_Si_bridges": 35, "oxygens_on_one_Si": 26, "O_O_bonds": 0}, "structure_from_the_learned_potentials": {"cell_angstrom": [10.5, 10.5, 30.0], "elements": "O O Si O O O O O O Si Si O Si Si Si O O O Si O O O Si O O O Si Si O O Si O O O Si O Si O O Si O O O O O Si O Si O Si Si O O Si Si Si O O O O O Si O O O O Si Si O O O O Hf O O Hf Hf O O Hf O O O Hf O O O O O O O O O Hf O O O Hf Hf O O Hf O Hf O O Hf O Hf O Hf O O O Hf O Hf Hf O O O O O Hf Hf O Hf Hf Hf Hf O O O O O O Hf O O O O Hf O O O Tm O O Tm O Tm Tm Tm O O Tm O Tm Tm O O O O O O O Tm O Tm Tm Tm O O O", "tags": "011110111000001011111011111000010110111000100010011000110110111011010101211221211111222112112222112221111222212121111222221121121111112211222222111111111111111111111111111111", "positions_angstrom": [[4.499, 5.243, 7.898], [2.137, 2.662, 9.533], [2.944, 1.565, 14.995], [7.12, 8.394, 12.9], [4.046, 8.574, 12.093], [5.368, 9.921, 7.728], [5.739, 0.474, 12.423], [1.863, 7.966, 11.012], [10.392, 0.766, 12.595], [0.792, 3.009, 8.548], [7.914, 2.068, 6.274], [8.447, 5.785, 8.408], [2.76, 0.124, 5.534], [0.438, 2.083, 5.764], [8.77, 6.416, 9.839], [2.792, 8.955, 5.12], [0.596, 6.302, 13.465], [8.746, 5.266, 11.0], [0.607, 6.252, 17.557], [7.732, 7.574, 10.325], [1.168, 9.029, 13.632], [0.823, 3.657, 5.379], [3.463, 8.368, 10.606], [5.938, 0.986, 9.737], [10.283, 7.036, 9.805], [0.131, 9.776, 9.952], [0.753, 0.108, 13.767], [3.788, 9.513, 7.921], [1.086, 4.467, 7.83], [6.609, 2.054, 5.269], [2.963, 7.455, 5.951], [4.292, 7.186, 9.861], [4.731, 3.863, 5.644], [9.641, 8.345, 11.921], [4.506, 5.624, 9.486], [4.02, 1.155, 5.115], [3.237, 3.918, 13.035], [7.147, 8.174, 17.938], [7.844, 10.109, 10.978], [8.201, 5.135, 6.95], [9.337, 1.757, 5.521], [6.716, 5.608, 6.381], [1.793, 3.837, 12.084], [8.079, 3.522, 6.978], [2.84, 0.066, 7.153], [6.01, 0.874, 8.144], [5.778, 4.983, 10.194], [5.057, 2.26, 5.802], [9.622, 5.495, 6.18], [2.777, 3.562, 10.678], [6.665, 0.797, 11.196], [3.342, 8.028, 7.428], [1.396, 0.926, 5.074], [5.08, 5.308, 6.369], [7.806, 8.94, 16.593], [7.569, 3.545, 14.405], [7.493, 1.018, 7.465], [2.166, 0.938, 13.761], [3.345, 3.093, 14.455], [1.676, 6.366, 5.968], [3.995, 3.176, 11.745], [8.008, 8.567, 11.606], [10.13, 2.812, 9.635], [4.261, 6.503, 5.571], [3.46, 9.575, 9.527], [7.657, 2.093, 11.254], [0.707, 5.04, 6.317], [0.28, 8.362, 10.646], [0.707, 1.94, 7.346], [3.107, 4.999, 10.079], [5.08, 1.998, 7.414], [2.075, 1.645, 16.391], [9.116, 4.708, 23.387], [3.841, 7.725, 19.01], [7.191, 4.988, 19.003], [3.864, 2.121, 24.493], [7.364, 2.122, 24.495], [3.591, 5.39, 13.514], [5.613, 6.07, 24.868], [3.706, 0.635, 17.534], [2.016, 10.2, 21.228], [7.263, 2.304, 18.962], [2.098, 7.442, 20.911], [2.123, 8.914, 19.522], [0.36, 8.844, 23.111], [9.117, 3.266, 24.917], [3.864, 8.844, 23.108], [5.462, 3.029, 17.129], [7.396, 2.058, 14.904], [3.868, 6.122, 22.909], [5.533, 10.216, 21.254], [1.062, 7.184, 16.248], [7.358, 8.842, 23.11], [9.109, 9.956, 23.395], [7.362, 6.124, 22.909], [9.11, 0.822, 24.867], [0.446, 10.243, 19.093], [0.294, 6.234, 20.803], [5.612, 9.96, 23.398], [7.369, 3.594, 23.101], [2.113, 3.263, 24.911], [0.397, 1.124, 20.741], [3.676, 2.25, 18.935], [5.573, 3.509, 19.129], [5.556, 2.269, 20.809], [0.365, 6.124, 22.908], [5.617, 4.71, 23.386], [5.613, 0.825, 24.874], [0.361, 7.367, 24.498], [9.256, 10.242, 21.248], [3.863, 7.368, 24.497], [1.961, 5.339, 17.716], [9.108, 8.512, 24.922], [5.623, 4.966, 21.261], [0.149, 0.827, 17.168], [2.231, 4.972, 21.188], [7.379, 6.029, 20.823], [0.363, 2.12, 24.491], [2.112, 6.068, 24.864], [3.867, 3.592, 23.099], [2.112, 0.821, 24.864], [0.36, 0.873, 22.908], [5.868, 7.439, 20.539], [7.426, 1.193, 20.785], [7.359, 7.368, 24.498], [8.421, 7.669, 15.78], [2.135, 3.797, 19.422], [2.112, 9.955, 23.392], [5.615, 9.162, 19.451], [3.942, 6.297, 20.702], [3.759, 10.231, 19.488], [9.194, 2.234, 20.66], [2.098, 2.317, 20.99], [0.721, 2.252, 18.787], [3.87, 0.873, 22.91], [2.112, 8.511, 24.92], [3.819, 1.195, 20.882], [9.0, 7.302, 20.528], [7.36, 0.874, 22.911], [0.365, 3.593, 23.097], [5.61, 8.515, 24.926], [2.116, 4.707, 23.386], [9.113, 6.07, 24.866], [5.615, 3.268, 24.912], [7.359, 4.572, 15.663], [10.27, 7.788, 14.676], [0.065, 0.117, 15.246], [9.629, 5.574, 17.421], [9.664, 0.989, 10.702], [3.917, 8.151, 14.884], [10.316, 4.787, 12.368], [7.441, 6.094, 17.087], [9.204, 3.484, 18.831], [8.788, 3.907, 13.401], [9.197, 2.097, 17.133], [2.692, 7.453, 13.334], [6.876, 9.827, 15.644], [9.133, 9.044, 19.389], [7.067, 1.381, 16.836], [9.053, 4.951, 21.335], [7.378, 10.165, 19.542], [0.575, 7.405, 18.832], [5.196, 6.119, 16.611], [6.198, 3.993, 13.547], [5.53, 10.488, 17.773], [0.324, 4.707, 19.573], [5.514, 9.458, 13.894], [8.996, 9.869, 17.274], [6.988, 4.081, 11.574], [3.388, 7.354, 16.806], [5.118, 4.398, 15.491], [3.979, 4.838, 19.3], [4.259, 0.771, 15.468], [2.537, 9.479, 17.449]]}, "structure_after_r2SCAN": {"cell_angstrom": [10.5, 10.5, 30.0], "elements": "O O Si O O O O O O Si Si O Si Si Si O O O Si O O O Si O O O Si Si O O Si O O O Si O Si O O Si O O O O O Si O Si O Si Si O O Si Si Si O O O O O Si O O O O Si Si O O O O Hf O O Hf Hf O O Hf O O O Hf O O O O O O O O O Hf O O O Hf Hf O O Hf O Hf O O Hf O Hf O Hf O O O Hf O Hf Hf O O O O O Hf Hf O Hf Hf Hf Hf O O O O O O Hf O O O O Hf O O O Tm O O Tm O Tm Tm Tm O O Tm O Tm Tm O O O O O O O Tm O Tm Tm Tm O O O", "tags": "011110111000001011111011111000010110111000100010011000110110111011010101211221211111222112112222112221111222212121111222221121121111112211222222111111111111111111111111111111", "positions_angstrom": [[4.499, 5.243, 7.898], [2.206, 2.628, 9.417], [3.171, 1.433, 14.738], [7.208, 8.319, 12.83], [4.113, 8.555, 12.03], [5.368, 9.921, 7.728], [5.785, 0.462, 12.37], [1.921, 7.941, 10.912], [10.516, 0.716, 12.457], [0.792, 3.009, 8.548], [7.914, 2.068, 6.274], [8.447, 5.785, 8.408], [2.76, 0.124, 5.534], [0.438, 2.083, 5.764], [8.83, 6.457, 9.789], [2.792, 8.955, 5.12], [0.756, 6.2, 13.155], [8.82, 5.318, 10.937], [0.796, 6.288, 17.224], [7.795, 7.621, 10.228], [1.329, 8.976, 13.404], [0.823, 3.657, 5.379], [3.5, 8.385, 10.559], [5.945, 0.987, 9.727], [10.344, 7.052, 9.704], [0.178, 9.761, 9.865], [0.944, 0.05, 13.569], [3.788, 9.513, 7.921], [1.086, 4.467, 7.83], [6.609, 2.054, 5.269], [2.963, 7.455, 5.951], [4.321, 7.217, 9.794], [4.731, 3.863, 5.644], [9.71, 8.329, 11.854], [4.537, 5.657, 9.462], [4.02, 1.155, 5.115], [3.487, 3.792, 12.864], [7.388, 8.156, 17.724], [7.894, 10.098, 10.934], [8.201, 5.135, 6.95], [9.337, 1.757, 5.521], [6.716, 5.608, 6.381], [2.012, 3.671, 12.0], [8.079, 3.522, 6.978], [2.84, 0.066, 7.153], [6.01, 0.874, 8.144], [5.844, 5.058, 10.122], [5.057, 2.26, 5.802], [9.622, 5.495, 6.18], [2.922, 3.484, 10.552], [6.714, 0.785, 11.159], [3.342, 8.028, 7.428], [1.396, 0.926, 5.074], [5.08, 5.308, 6.369], [8.012, 8.921, 16.366], [7.79, 3.459, 14.206], [7.493, 1.018, 7.465], [2.349, 0.888, 13.494], [3.652, 2.939, 14.246], [1.676, 6.366, 5.968], [4.218, 3.103, 11.526], [8.067, 8.56, 11.539], [10.203, 2.92, 9.715], [4.261, 6.503, 5.571], [3.472, 9.616, 9.516], [7.733, 2.057, 11.154], [0.707, 5.04, 6.317], [0.355, 8.355, 10.564], [0.707, 1.94, 7.346], [3.156, 4.984, 10.054], [5.08, 1.998, 7.414], [2.333, 1.583, 16.14], [9.366, 4.733, 23.099], [4.092, 7.699, 18.799], [7.428, 4.959, 18.734], [4.115, 2.146, 24.205], [7.615, 2.147, 24.207], [3.8, 5.263, 13.372], [5.864, 6.095, 24.58], [3.954, 0.575, 17.291], [2.257, 10.214, 20.943], [7.52, 2.305, 18.678], [2.301, 7.436, 20.623], [2.351, 8.914, 19.259], [0.611, 8.87, 22.823], [9.368, 3.291, 24.629], [4.114, 8.869, 22.82], [5.65, 2.899, 16.854], [7.632, 1.956, 14.641], [4.119, 6.147, 22.621], [5.769, 10.231, 20.983], [1.17, 7.177, 15.876], [7.609, 8.868, 22.822], [9.359, 9.982, 23.106], [7.613, 6.149, 22.621], [9.36, 0.847, 24.579], [0.684, 10.243, 18.808], [0.525, 6.237, 20.509], [5.862, 9.985, 23.109], [7.619, 3.619, 22.813], [2.364, 3.288, 24.623], [0.642, 1.14, 20.463], [3.907, 2.217, 18.674], [5.81, 3.465, 18.819], [5.8, 2.273, 20.513], [0.615, 6.149, 22.62], [5.867, 4.735, 23.098], [5.863, 0.85, 24.586], [0.612, 7.392, 24.209], [9.512, 10.254, 20.963], [4.113, 7.393, 24.209], [2.203, 5.437, 17.39], [9.359, 8.537, 24.634], [5.862, 4.98, 20.989], [0.392, 0.839, 16.928], [2.498, 4.975, 20.915], [7.621, 6.022, 20.543], [0.613, 2.146, 24.203], [2.362, 6.093, 24.576], [4.117, 3.617, 22.811], [2.363, 0.846, 24.576], [0.611, 0.898, 22.62], [6.132, 7.439, 20.283], [7.683, 1.213, 20.502], [7.609, 7.393, 24.21], [8.618, 7.638, 15.575], [2.388, 3.779, 19.178], [2.362, 9.98, 23.104], [5.862, 9.155, 19.205], [4.197, 6.277, 20.428], [3.998, 10.207, 19.232], [9.449, 2.241, 20.37], [2.344, 2.333, 20.734], [0.983, 2.259, 18.519], [4.121, 0.898, 22.622], [2.363, 8.536, 24.632], [4.065, 1.196, 20.601], [9.238, 7.297, 20.251], [7.61, 0.899, 22.623], [0.615, 3.618, 22.809], [5.86, 8.54, 24.638], [2.367, 4.732, 23.098], [9.363, 6.095, 24.578], [5.866, 3.293, 24.624], [7.584, 4.462, 15.483], [10.324, 7.719, 14.265], [0.3, 0.098, 15.051], [9.85, 5.531, 17.17], [9.699, 0.973, 10.628], [4.063, 8.008, 14.736], [10.503, 4.641, 12.079], [7.653, 6.069, 16.844], [9.453, 3.52, 18.541], [8.986, 3.846, 13.193], [9.461, 2.115, 16.862], [2.814, 7.31, 13.234], [7.06, 9.776, 15.422], [9.368, 9.042, 19.115], [7.358, 1.312, 16.597], [9.303, 4.945, 21.034], [7.612, 10.178, 19.29], [0.772, 7.421, 18.511], [5.44, 6.051, 16.412], [6.4, 3.927, 13.379], [5.775, 10.464, 17.531], [0.61, 4.71, 19.291], [5.557, 9.401, 13.811], [9.154, 9.916, 17.019], [7.1, 4.074, 11.407], [3.589, 7.23, 16.66], [5.323, 4.333, 15.276], [4.224, 4.813, 19.016], [4.44, 0.555, 15.183], [2.804, 9.405, 17.214]]}, "notes_on_the_results": {"known_limit": "Where our DFT code holds a lanthanide's 4f shell in the core, it uses pslibrary's PAW files with an added f projector. That projector was set by agreement with VASP, so a repeat in VASP isn't wholly independent. "}, "run_times": ["melt and quench of 2 cells with the learned potential PET-MAD, 64 runs (174 atoms): 3,238 to 5,021 s each on 4 vCPUs (AMD EPYC).", "r²SCAN relaxation in our DFT code, 128 runs (174 atoms): 156 to 1,093 s each on 16 vCPUs (AMD EPYC, Intel Xeon).", "HSE06 single point in our DFT code, 4 runs (174 atoms): 609 to 1,750 s each on 16 vCPUs (AMD EPYC, Intel Xeon)."]}